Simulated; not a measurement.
{"formula": "VO3", "space_group": "C2/m", "property": "magnetic ground state among collinear orders", "method": {"name": "r²SCAN+rVV10", "program": "dft", "known_error": "On insulators without a U in our tests, it told rightly whether a magnet has a net moment or is an antiferromagnet in 124 of 135, missed measured ordered moments by 0.4 μB on average, and gave an order to 9 of 22 that really have none. Its competing phases and elements may have used any of our builds. Put on one zero, their energies agreed within 0.13 meV per atom in nine of ten, but about one magnetic run in fifty ended in another state."}, "notes": ["The moments are spins alone, and a site's is that within a sphere whose radius is about 0.4 of its atom's shortest bond.", "A label such as O6 counts that element's sites, in the structure's order.", "Where the moments lie on non-metals, the gap in r²SCAN+rVV10 can be far narrower than a hybrid functional's."], "caution": "Some of these results are doubtful; see the notes after them.", "structure": {"cell": {"a": 11.617, "b": 3.59, "c": 10.472, "beta": 94.16}, "sites": [["V", "4i", 0.0751, 0, 0.1486], ["V", "4i", 0.2161, 0, 0.8491], ["O", "4i", 0.0728, 0, 0.2972], ["O", "4i", 0.0744, 0, 0.9096], ["O", "4i", 0.1948, 0, 0.7008], ["O", "4i", 0.2468, 0, 0.1103], ["O", "4i", 0.3879, 0, 0.8819], ["O", "4i", 0.4518, 0, 0.4746]], "relaxed_in": "r²SCAN+rVV10", "starting_structure": "a calculated one from the Alexandria database"}, "values": {"magnetic_order": "antiferromagnetic", "kind_of_order_is_decided_in_this_method": true, "net_moment_μB_per_formula_unit": 0.0, "site_moments_μB": {"O6": [0.57, -0.57]}, "list_of_orders": [{"order": "the ground state's order (spins opposed in all of the O6–O6 pairs at 3.59 Å, half at 5.08 Å and all at 10.08 Å)", "energy_meV_per_magnetic_atom": -1.9}, {"order": "spins opposed in all of the O6–O6 pairs at 3.59 Å, half at 5.08 Å and none at 10.08 Å", "energy_meV_per_magnetic_atom": -1.9}, {"order": "spins opposed in half of the O6–O6 pairs at 3.59 Å, 3/4 at 5.08 Å and none at 10.08 Å", "energy_meV_per_magnetic_atom": -1.0}, {"order": "parallel spins", "energy_meV_per_magnetic_atom": 0}]}, "ground_state": {"method": "r²SCAN+rVV10", "program": "dft", "energy_above_hull_meV_per_atom": 48}, "notes_on_the_results": {"notes": ["By their coarse meshes of k-points, the list's energies can be several meV off.", "Learned potentials relaxed some other structures of this formula and put them higher, and DFT didn't calculate them, so one may still be lower.", "Spins are parallel out to 1.20 Å, and opposed in all of the O6–O6 pairs at 3.59 Å and in all at 3.79 Å. The spins form alternating (1 1 −1) layers, 3.3 Å apart.", "This is the lowest state found from 12 collinear starts. The list's distances and energies, per magnetic atom, are from rougher runs with fewer k-points, on the structure relaxed from parallel spins. With the two compared states relaxed and with the full k-points, this state lies 1.9 meV per magnetic atom below parallel spins. The list leaves out further states, from 0.0 up. The atoms that count as magnetic here are 1/6 of the O."]}}